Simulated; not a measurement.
{"formula": "SnSi2O6", "space_group": "C2/c", "property": "large polarons", "method": {"name": "r²SCAN, by Fröhlich's model and Feynman's solution of it, from the band masses, the Born charges and the vibrations at Γ", "program": "dft", "known_error": "In our tests on six simple semiconductors and halides, the electrons' coupling lay within 20% of the value that follows from measurements in five (listed by Devreese, arXiv:cond-mat/0004497) and was half of it in CuCl (whose measured phonon we took from memory), and holes, edges of d or f bands and compounds of Pb, Bi or Po weren't tested."}, "notes": ["Spin–orbit coupling is left out. Where an edge is made of the levels of Sn, other than s levels, it can change that carrier's mass severalfold, and the other values change with the mass.", "Masses are in electron masses, at the polar phonons' energy from each band edge, and α is the Fröhlich coupling. The model leaves out short-range forces, which can trap a carrier whatever its α.", "Here k is in the reciprocal vectors of the cell that is given.", "The remaining notes are on the crystal's structure and ground state.", "The gap in r²SCAN is typically 20 to 30% too narrow, by our tests."], "caution": "Some of these results are doubtful; see the notes after them.", "values": {"electron_frohlich_coupling": 1.92, "electron_polaron_binding_meV": 151, "electron_polaron_mass_m_e": 0.72, "hole_frohlich_coupling": 6.91, "hole_polaron_binding_meV": null, "hole_polaron_mass_m_e": null, "mean_longitudinal_polar_phonon_meV": 77}, "structure": {"cell": {"a": 9.703, "b": 8.918, "c": 5.355, "beta": 109.58}, "sites": [["Sn", "4e", 0, 0.1085, 0.25], ["Si", "8f", 0.1982, 0.4163, 0.2387], ["O", "8f", 0.1195, 0.0689, 0.6461], ["O", "8f", 0.143, 0.4934, 0.462], ["O", "8f", 0.1474, 0.2452, 0.1973]], "relaxed_in": "r²SCAN", "starting_structure": "a calculated one from the Materials Project"}, "ground_state": {"method": "r²SCAN", "program": "dft", "energy_above_hull_meV_per_atom": 52, "magnetic_order": "none"}, "notes_on_the_results": {"notes": ["ε∞ is 2.90 and ε₀ is 6.65, and 1/ε∞ − 1/ε₀, as a mean over directions, is 0.194. The longitudinal polar modes that screen most lie between 28 and 148 meV. One mean stands for them only roughly.", "Electrons, at Γ: the conductivity mass is 0.50, and α uses ⟨√m⟩² = 0.50. Summed over the polar modes, α is 1.92, and with a mean phonon of 77 meV the length √(ħ/2mω) is 10.0 Å. The polaron is bound by 151 meV, and its mass is 0.72.", "Holes, at a point near k = (0, 0.75, 0): the conductivity mass is 4.3, and α uses ⟨√m⟩² = 6.4. Summed over the polar modes, α is 6.91, and with a mean phonon of 76 meV the length √(ħ/2mω) is 2.8 Å. The polaron is bound by 608 meV, and its mass is 440. With the band's anisotropy, the coupling is taken to add to the polaron's mass as α = 9.85 would in a round band. By direction and band, the masses run from about 1.8 to 18 or more, so one mass stands for them only roughly. The polaron's binding and mass count as no value, since so strongly coupled a carrier may well trap itself and hop, which a large polaron's model doesn't describe."]}, "run_times": {"this_property": ["r²SCAN DFPT Γ-point phonons, permittivity and Born charges with their ground state (18 atoms, 45 k-points, further k-points of its own for the field's response): 30 s on 16 vCPUs (AMD EPYC).", "r²SCAN single point with band energies, 2 runs (18 atoms, 45 k-points): 10 s (bands at 105 k-points) and 13 s (bands at 196 k-points) on 16 vCPUs (AMD EPYC).", "Together these used 14 vCPU-minutes."]}}